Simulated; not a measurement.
{"formula": "ScZr2Ru5B2", "space_group": "P4/mbm", "property": "optical response and colour of a metal", "method": {"name": "r²SCAN", "program": "dft", "known_error": "In our tests on 21 metals, its reflectance near 633 nm missed the measured one by 4 percentage points in the median, but by 19 to 28 in copper, TiN and AuAl₂, and in an earlier test by 38 in VN."}, "notes": ["The spectrum is that of independent particles, without local fields or spin–orbit coupling. The free electrons' damping isn't calculated, but taken as 0.1 eV. The transitions between bands are smeared by 0.1 eV, and their lifetimes, which would smooth peaks and dips, are left out.", "A reflectance is a flat surface's at normal incidence, and the colour is that of its mirror reflection in daylight. They and ε are means over polarisations. The film is free-standing and has that mean ε, and the sunlight is AM1.5G. The sphere is far smaller than the wavelength, and a value for a range is a mean over photon energy. The dip is the lowest clear local minimum from 390 to 750 nm, and its place is only rough.", "The lowest plasmon is taken as the first energy at which ε₁ rises through zero with an ε₂ under 2, or under 5 if that zero is sharp. The strongest peak of energy loss can lie far higher. Over 8 eV ε₁ often grazes zero, so the plasmon can be many eV wide, and another zero could have counted. Its energy hasn't been tested against measurement."], "values": {"unscreened_plasma_energy_of_free_electrons_eV": 3.2, "least_unscreened_plasma_energy_over_polarisations_eV": 2.76, "polarisation_of_plasmon_and_onset": "along c", "lowest_plasmon_eV": 14.07, "interband_onset_eV": null, "reflectance_percent": {"450 nm": 53, "550 nm": 47, "633 nm": 44, "650 nm": 44}, "permittivity_at_633_nm": {"ε1": 7.9, "ε2": 17}, "dip_in_reflectance": {"wavelength_nm": 660, "reflectance_percent": 44}, "interband_ε2": {"0.5 eV": 83, "0.75 eV": 60, "1 eV": 32, "1.25 eV": 26, "1.5 eV": 19, "2 eV": 17, "3 eV": 22, "5 eV": 15}, "colour_CIELAB": {"L*": 74, "a*": -1, "b*": -5, "C*": 5}, "sunlight_absorbed_by_an_opaque_piece_percent": 44, "daylight_through_a_10_nm_film_percent": 24, "width_of_hyperbolic_range_eV": 0.0, "absorption_of_a_small_sphere_in_water_um2_per_um3": {"400 to 700 nm": 9.2, "700 to 1350 nm": 6.2}, "mean_interband_ε2_from_800_to_2500_nm": 41}, "structure": {"cell": {"a": 9.433, "c": 3.123}, "sites": [["Sc", "2a", 0, 0, 0], ["Zr", "4g", 0.1744, 0.6744, 0], ["Ru", "2c", 0, 0.5, 0.5], ["Ru", "8j", 0.0729, 0.2202, 0.5], ["B", "4g", 0.376, 0.876, 0]], "relaxed_in": "r²SCAN", "starting_structure": "a calculated one from the Alexandria database"}, "ground_state": {"method": "r²SCAN", "program": "dft", "energy_above_hull_meV_per_atom": 33, "magnetic_order": "none"}, "notes_on_the_results": {"notes": ["The free electrons' plasma energy is 3.20 eV (2.8 across c and 3.9 along c). The plasmon is given for light polarised along c, where the crystal conducts best. That polarisation's ε₁ first rises through zero at 0.92 eV, but with an ε₂ of 20 that is too damped to count as a plasmon. The lowest zero that is sharp, or has little loss, is the plasmon at 14.07 eV.", "Up to 8 eV, the mean ε₂ of the transitions between bands has a local peak of 23 at 2.8 eV. For light polarised along c, the ε₂ of the transitions between bands is already over 1 at 0.3 eV, the lowest energy that is looked at, so no onset is given. A clear window, in which it stays under 1 just above the plasmon, is looked for only where the plasmon lies under 5 eV.", "At 633 nm, by axis, ε is 8.9 + 11i across c and 5.8 + 30i along c. Depending on the polarisation, it reflects 38% across c and 57% along c, a contrast of 20 points by the unrounded values.", "Between 0.5 and 5 eV, a small sphere of it in water absorbs with its most prominent peak at 1.62 eV, where its cross-section for each volume is 11 μm² per μm³ and ε is −0.78 + 12i for the polarisation that absorbs most. By 5 eV that cross-section has risen further, to 36. The sphere's plasmon needs ε₁ near −3.5 and a small ε₂.", "From 0.93 eV to 1.64 eV, ε₁ is negative for one polarisation and positive for another, and that is the widest of several such stretches. But to count as hyperbolic it has to be larger in size than ε₂ in both, and no such range is 0.05 eV wide. Within that stretch it comes nearest at 1.36 eV, where ε is −12 + 19i across c and 19 + 30i along c."]}, "run_times": {"this_property": ["r²SCAN single point with independent-particle optics (20 atoms, 224 k-points, 112-point k-mesh for the optics, 290 bands, k·p interpolation between the k-points): 5.2 min on 4 vCPUs (Intel Xeon)."]}}